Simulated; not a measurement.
{"formula": "Cs3InP2", "space_group": "P-1", "property": "refractive index and optical absorption", "method": {"name": "r²SCAN+rVV10 by independent particles, moved to HSE06's gap, without excitons, local fields, phonons or spin–orbit coupling", "program": "dft", "known_error": "In our tests on 54 crystals with direct gaps over 1.2 eV, it missed the refractive index measured below the gap by 3% on average, while Abbe numbers were about a quarter too high, and absorption near the edge was often only half the measured."}, "notes": ["The onsets share the error of HSE06's gap. In our tests on 150 semiconductors to which it gave 1 to 4 eV, HSE06 missed the measured gap by 0.3 eV on average, and was up to about 1 eV too narrow in ionic ones."], "caution": "Some of these results are doubtful; see the notes after them.", "structure": {"cell": {"a": 9.591, "b": 12.799, "c": 15.792, "alpha": 81.33, "beta": 81.81, "gamma": 70.79}, "sites": [["Cs", "2i", 0.0179, 0.1354, 0.4597], ["Cs", "2i", 0.0368, 0.1495, 0.9099], ["Cs", "2i", 0.0816, 0.5172, 0.1914], ["Cs", "2i", 0.1, 0.168, 0.1848], ["Cs", "2i", 0.2404, 0.2758, 0.6441], ["Cs", "2i", 0.2532, 0.8331, 0.265], ["Cs", "2i", 0.2674, 0.8165, 0.885], ["Cs", "2i", 0.2892, 0.5449, 0.7551], ["Cs", "2i", 0.3531, 0.2649, 0.3257], ["Cs", "2i", 0.3878, 0.6662, 0.5178], ["Cs", "2i", 0.4256, 0.5996, 0.0852], ["Cs", "2i", 0.4584, 0.0156, 0.7985], ["In", "2i", 0.1385, 0.5257, 0.4375], ["In", "2i", 0.1679, 0.3958, 0.9874], ["In", "2i", 0.3621, 0.9891, 0.5734], ["In", "2i", 0.4199, 0.1459, 0.9906], ["P", "2i", 0.037, 0.5797, 0.588], ["P", "2i", 0.103, 0.613, 0.9618], ["P", "2i", 0.1523, 0.9892, 0.6806], ["P", "2i", 0.3061, 0.2837, 0.8573], ["P", "2i", 0.3041, 0.9788, 0.0396], ["P", "2i", 0.3499, 0.5448, 0.3398], ["P", "2i", 0.3643, 0.2956, 0.0994], ["P", "2i", 0.4053, 0.9521, 0.417]], "relaxed_in": "r²SCAN+rVV10", "starting_structure": "a calculated one from the Materials Project"}, "values": {"refractive_index_at_long_wavelengths": 2.54, "electronic_permittivity": 6.43, "refractive_index_at_589_nm": 2.99, "refractive_index_at_589_nm_by_polarisation": {"at 53° from b": 2.79, "at 39° from b": 2.99, "at 36° from a": 3.19}, "birefringence_at_long_wavelengths": 0.214, "birefringence_at_589_nm": 0.401, "abbe_number": null, "onset_of_direct_absorption_at_1_per_μm_eV": 1.66, "onset_above_band_gap_eV": 0.27, "onset_of_direct_absorption_at_10_per_μm_eV": 2.36, "direct_absorption_at_589_nm_per_μm": 6.2, "efficiency_of_an_ideal_solar_cell_0.5_μm_thick_by_direct_absorption_percent": 26.3}, "ground_state": {"method": "r²SCAN+rVV10", "program": "dft", "energy_above_hull_meV_per_atom": 0, "magnetic_order": "none"}, "notes_on_the_results": {"notes": ["Every transition is moved up by 0.31 eV, which makes the least direct gap 1.39 eV, as in HSE06. That is also its band gap.", "The transition across r²SCAN+rVV10's least direct gap, at Γ, is weak: its Kane energy 2|p|²/m is 0.48 eV, as a mean over polarisations. The first transition at that point whose mean Kane energy is 1 eV or more lies 0.28 eV higher.", "Some polarisation reaches 1 per μm at 1.46 eV, and at 1.69 eV all of them do, a spread of 0.23 eV. The first polarisation lies at 16° from a and the last nearly perpendicular to the ac plane, 71° apart. In between, the strongest absorption falls back to 1.3 per μm, at 1.63 eV.", "Up to 8 eV, the mean ε₂, smoothed by 0.1 eV, has a peak of 8.5 at 4.3 eV.", "Light of 589 nm lies above the direct gap, so the index there is the real part of a complex one, which we haven't tested and which can change fast with the wavelength. The mean index rises by 0.2082 from 656 to 486 nm, for an Abbe number of 9.6, which doesn't count, since the crystal absorbs at or near those wavelengths.", "Sunlight (AM1.5G) offers 33.4 mA/cm² above the band gap of 1.39 eV, of which a film 500 nm thick on a mirror, with no reflection at its front, absorbs 26.3. With only the radiative loss of a perfect absorber with that gap, a film's efficiency would be 26.3%.", "The remaining notes are on the crystal's structure and ground state.", "At its size, the gap in r²SCAN+rVV10 is typically 20 to 40% too narrow, by our tests, and can be under half the real one."]}, "run_times": {"this_property": ["HSE06 single point with band energies (48 atoms, 4 k-points, bands at 8 k-points): 2.4 min on 32 vCPUs (Intel Xeon).", "r²SCAN+rVV10 single point with independent-particle optics (48 atoms, 12 k-points, 501 bands, k·p interpolation between the k-points): 4.8 min on 16 vCPUs (Intel Xeon).", "r²SCAN+rVV10 single point with independent-particle optics (48 atoms, 12 k-points, 1 k-point for the optics, 81 empty bands): 1.8 min on 16 vCPUs (Intel Xeon).", "Together these used 3.1 vCPU-hours."]}}